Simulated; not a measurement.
{"formula": "Am6ZrO12", "space_group": "R-3", "property": "plasma frequency and Fermi velocity", "method": {"name": "r²SCAN", "program": "The DFT code and BoltzTraP2 26.3.1", "known_error": "In our tests on 28 metals, its plasma frequencies missed the measured ones by 13% in the median and were mostly too high, most of all in the magnets Fe and FeSn, at 1.7 and 2.6 times the measured."}, "notes": ["BoltzTraP2 interpolated the bands from 376 irreducible k-points. The sums over the Fermi surface are at 300 K, without spin–orbit coupling. The plasma frequency is Drude's, unscreened. All electrons are taken to have one mean free path λ, which isn't calculated. Correlations that make electrons heavier are left out.", "In reality an actinide's 5f bands are much changed by spin–orbit coupling and by correlation, which are left out, so these figures are only a rough guide wherever those bands reach the Fermi level.", "These are the figures of the magnetic order that is given, and can change much with that order.", "The remaining notes are on the crystal's structure and ground state.", "Nearly all the compounds of Am from which the hull is built are copies of like elements' compounds, so a missing competing phase is likelier than usual.", "A partly filled 5f shell has several states in r²SCAN, and a calculation can end in one that is up to 0.1 eV per atom above the lowest, with another gap and another ranking of the magnetic orders. In our tests against measurement, r²SCAN bound trivalent americium too weakly, by about 0.8 eV for each Am atom, and tetravalent by 0.4. So it can make americium divalent where it really isn't.", "r²SCAN can give a metal moments that are too large, or that the real one lacks, and can choose the wrong order."], "caution": "The crystal's structure or ground state is in some doubt; see the notes after the results.", "structure": {"cell": {"a": 10.035, "c": 9.548}, "sites": [["Am", "18f", 0.0489, 0.2572, 0.6555], ["Zr", "3a", 0, 0, 0], ["O", "18f", 0.0336, 0.2246, 0.401], ["O", "18f", 0.0403, 0.2007, 0.8917]], "relaxed_in": "r²SCAN", "starting_structure": "a guess, made by putting other elements into another crystal's structure, with its cell estimated from like compounds, by learned potentials and a fit to DFT's volumes"}, "values": {"plasma_frequency_eV": 0.68, "rms_fermi_velocity_1e5_m_per_s": 0.7, "resistivity_times_mean_free_path_1e-16_ohm_m2": 79.1, "lowest_plasma_frequency_eV": 0.63, "highest_plasma_frequency_eV": 0.7, "resistivity_times_mean_free_path_along_best_axis_1e-16_ohm_m2": 74.5, "resistivity_times_mean_free_path_along_worst_axis_1e-16_ohm_m2": 90.3, "spin_polarisation_of_current_percent": 100}, "ground_state": {"method": "r²SCAN", "program": "dft", "energy_above_hull_meV_per_atom": 0, "magnetic_order": "ferromagnetic"}, "notes_on_the_results": {"notes": ["The plasma frequency is 0.70 eV in the ab plane and 0.63 along c, with a root mean square of 0.68.", "The resistivity times λ is 74.5 × 10⁻¹⁶ Ω m² in the ab plane and 90.3 along c, with a harmonic mean of 79.1.", "The mean plasma frequency is 0.68 eV for the majority spin and 0.00 eV for the minority spin, which add in squares. In these sums the two spins have 0.53 and 0.00 states per eV and atom. With one relaxation time, the current's spin polarisation is 100%, in favour of the majority spin.", "The remaining notes are on the crystal's structure and ground state.", "The ground state's moments on americium are the spins alone, without the orbital moments that spin–orbit coupling brings. The real moments on americium, and their order, may be quite different, or they may vanish.", "r²SCAN puts the filled 5f levels of americium too high and the empty ones too low, which can close a gap, and then makes its magnetic order unreliable. Such salts are usually insulators, so the real crystal may well have a gap."]}, "run_times": {"this_property": ["r²SCAN single point with band energies, 6 runs (19 atoms, 324 k-points, spin-polarised): from 37 s (bands at 50 k-points) to 2.6 min (bands at 156 k-points) on 16 vCPUs, summing to 10 min.", "BoltzTraP2, band interpolation and Boltzmann transport, 3 runs (19 atoms, 10 bands): from 5 s (50 irreducible k-points) to 7 s (376 irreducible k-points) on 4 vCPUs (AMD EPYC), summing to 17 s.", "Together these used 2.8 vCPU-hours."]}}